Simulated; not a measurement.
{"formula": "AgCu3Cr4O12", "space_group": "Im-3", "property": "Bader charges", "method": {"name": "r²SCAN+U (U = 3 eV on Cu and 1 eV on Cr), with Bader's analysis of the density", "program": "our DFT code", "known_error": "In our tests on over 100 crystals, our DFT code's and VASP's mean charges of an element differed by 0.01 e in the median, and by about 0.3 e at most, in perchlorates, where our DFT code's match a calculation with all the electrons."}, "notes": ["A Bader charge is not an oxidation state: in a salt it's usually smaller, and in an alloy it also counts how the atoms share the space.", "Our own script averages the atoms' charges, and gives any maximum of the density on a bond between two like atoms of a non-metal or metalloid to those atoms.", "Electrons between the atoms, as in an electride, count as an atom's unless the density has a maximum there.", "The remaining notes are on the crystal's structure and ground state.", "r²SCAN+U can choose the wrong magnetic order, or give one to a crystal that really has none."], "caution": "The crystal's structure or ground state is in some doubt; see the notes after the results.", "values": {"mean_charges_e": {"Ag": 0.81, "Cu": 1.28, "Cr": 2.02, "O": -1.06}, "mean_basin_volumes_Å3": {"Ag": 14.0, "Cu": 8.5, "Cr": 7.0, "O": 10.1}}, "structure": {"cell": {"a": 7.234}, "sites": [["Ag", "2a", 0, 0, 0], ["Cu", "6b", 0, 0.5, 0.5], ["Cr", "8c", 0.25, 0.25, 0.25], ["O", "24g", 0, 0.1773, 0.3136]], "relaxed_in": "r²SCAN+U (U = 3 eV on Cu and 1 eV on Cr)", "starting_structure": "a calculated one from the Alexandria database"}, "ground_state": {"method": "r²SCAN+U", "program": "our DFT code", "energy_above_hull_meV_per_atom": 82, "magnetic_order": "antiferromagnetic", "kind_of_order_is_decided_in_this_method": false}, "notes_on_the_results": {"notes": ["The remaining notes are on the crystal's structure and ground state.", "The magnetic order is undecided, since the states that were compared may fill their orbitals differently.", "In its magnetic order, a distortion strains the crystal by up to 0.9%, which is averaged out in the structure that is given.", "The crystal comes out as a metal with its U, which suits insulators: a U favours moments, and an order of charges or orbitals that would open a gap can be missed."]}, "run_times": {"this_property": ["Our DFT code, r²SCAN+U single point with Bader charges (40 atoms, 256 k-points, spin-polarised): 1.7 min on 16 vCPUs (AMD EPYC)."]}}